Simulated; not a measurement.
{"formula": "Ba3Sc2S6", "space_group": "I4/mmm", "property": "Seebeck coefficient against doping and temperature", "of": {"carriers": "holes"}, "method": {"name": "Boltzmann equation at a constant relaxation time, on r²SCAN's bands with spin–orbit coupling and without rVV10", "program": "The DFT code and BoltzTraP2 26.3.1", "known_error": "In our only tests with gaps over 1 eV in r²SCAN, on three oxides and TiCoSb, whose gaps reach 2.2 eV, it fell short of all 14 measured coefficients, typically by a third. Our checks add no k-points between the lines that a note describes, so a value can occasionally be off by several times what they show, above all where many bands cross near an edge, as in a supercell."}, "notes": ["Each mass is that of one parabolic band with as many holes and the same conductivity or Seebeck coefficient.", "While one sign of carrier conducts, the coefficient depends on how the relaxation time changes with energy, and not on its length. The second set of values has scattering in proportion to the density of states, which in doped crystals missed measurements by more, nearly always falling short, and sometimes had the wrong sign.", "The highest power factor is sought among the dopings of 10¹⁷ to 10²¹ per cm³ that give the coefficient the carriers' own sign, and leave the Fermi level within 0.5 eV of the gap.", "Doping only moves the Fermi level in the static crystal's bands, which is crude at 10²¹ per cm³. Phonon drag and polarons are left out, and whether the crystal can be so doped or so heated isn't calculated.", "The remaining notes are on the crystal's structure and ground state.", "The gap in r²SCAN+rVV10 is typically 20 to 30% too narrow, by our tests."], "caution": "Some of these results are doubtful; see the notes after them.", "values": {"net_doping_per_cm3": [1e+18, 1e+19, 1e+20, 1e+21], "seebeck_coefficient_microvolt_per_K": {"300 K": [485, 286, 97, 26], "600 K": [556, 358, 169, 57], "900 K": [611, 414, 224, 90]}, "seebeck_coefficient_with_scattering_by_density_of_states_microvolt_per_K": {"300 K": [479, 281, 85, 14], "600 K": [527, 328, 127, 19], "900 K": [560, 362, 164, 27]}, "seebeck_coefficient_by_axis_microvolt_per_K": {"a": {"300 K": [485, 286, 97, 26], "600 K": [556, 358, 169, 57], "900 K": [611, 414, 223, 90]}, "c": {"300 K": [null, null, null, null], "600 K": [null, null, null, 285], "900 K": [null, null, null, null]}}, "conductivity_over_relaxation_time_1e18_per_ohm_m_s": {"300 K": [0.042, 0.42, 4.1, 27], "600 K": [0.04, 0.39, 3.8, 26], "900 K": [0.036, 0.36, 3.4, 26]}, "conductivity_over_relaxation_time_by_axis_1e18_per_ohm_m_s": {"a": {"300 K": [0.063, 0.63, 6.1, 40], "600 K": [0.059, 0.59, 5.7, 40], "900 K": [0.054, 0.54, 5.2, 39]}, "c": {"300 K": [null, null, null, 0.0061], "600 K": [null, null, null, 0.013], "900 K": [null, null, null, null]}}, "undoped_seebeck_coefficient_microvolt_per_K": {"600 K": 229, "900 K": 133}, "undoped_seebeck_coefficient_with_scattering_by_density_of_states_microvolt_per_K": {"600 K": 406, "900 K": 178}, "undoped_seebeck_coefficient_by_axis_microvolt_per_K": {"a": {"600 K": 231, "900 K": 134}, "c": {"600 K": -1380, "900 K": -937}}, "undoped_conductivity_over_relaxation_time_1e18_per_ohm_m_s": {"600 K": 1.1e-05, "900 K": 0.0014}, "undoped_conductivity_over_relaxation_time_by_axis_1e18_per_ohm_m_s": {"a": {"600 K": 1.7e-05, "900 K": 0.0022}, "c": {"600 K": 4e-08, "900 K": 6.9e-06}}, "undoped_carriers_of_each_sign_per_cm3": {"600 K": 170000000000000.0, "900 K": 2.3e+16}, "fermi_level_below_the_valence_band_top_eV": {"300 K": [-0.09, -0.03, 0.06, 0.34], "600 K": [-0.23, -0.11, 0.04, 0.33], "900 K": [-0.38, -0.2, 0.0, 0.31]}, "conductivity_mass_in_electron_masses": {"300 K": [0.67, 0.67, 0.69, 1.0], "600 K": [0.71, 0.71, 0.74, 1.1], "900 K": [0.78, 0.79, 0.82, 1.1]}, "seebeck_mass_in_electron_masses": {"300 K": [0.93, 0.91, 0.75, 0.86], "600 K": [0.81, 0.81, 0.79, 0.97], "900 K": [0.83, 0.83, 0.84, 1.1]}, "highest_power_factor_over_relaxation_time_1e10_W_per_m_K2_s": {"300 K": 4.7, "600 K": 11, "900 K": 21}, "doping_at_that_power_factor_per_cm3": {"300 K": 4e+19, "600 K": 2e+20, "900 K": 5e+20}, "seebeck_coefficient_at_that_power_factor_microvolt_per_K": {"300 K": 169, "600 K": 135, "900 K": 120}, "gap_of_these_bands_eV": 1.37}, "structure": {"cell": {"a": 4.927, "c": 24.814}, "sites": [["Ba", "2a", 0, 0, 0], ["Ba", "4e", 0, 0, 0.1758], ["Sc", "4e", 0, 0, 0.3971], ["S", "4e", 0, 0, 0.301], ["S", "8g", 0, 0.5, 0.0826]], "relaxed_in": "r²SCAN+rVV10", "starting_structure": "a calculated one from the Alexandria database"}, "ground_state": {"method": "r²SCAN+rVV10", "program": "dft", "energy_above_hull_meV_per_atom": 55, "magnetic_order": "none"}, "notes_on_the_results": {"notes": ["The bands have a gap of 1.37 eV, against a gap of 1.37 eV without spin–orbit coupling.", "The sums count the calculated bands' states within 1.2 eV of the band edges, with BoltzTraP2's limit on the Fermi function's argument (fd._FD_XMAX) set to 60. For the second set, our script finds the mean squared velocity at each energy in bins of 0.005 meV, on up to eight randomly shifted k-meshes.", "BoltzTraP2 interpolated the bands from 249 k-points that symmetry leaves distinct, and misses further points near the edges by about 1 meV. The crystal's lattice planes lie up to 12.4 Å apart, so each k-point near a band edge was put on a line of 16 across the zone, at right angles to those planes. As a check, the sums were repeated with lines of half as many, and with a Fourier series that is smoother from one line to the next, each time with other random shifts. That changes the given tables of Seebeck coefficients and conductivities by 5% or less, with a coefficient's size taken as at least 86 μV/K and at most 500. Any that it changes by over 5%, or doesn't give, is null, as is an axis's coefficient wherever its conductivity is. So is any mass or power factor that rests on one, or itself changes by over 10%, or whose best doping isn't settled.", "The undoped values hang on the gap, and the coefficient above all on the assumption that electrons and holes have the same relaxation time. At 600 and 900 K they hold only for a perfect crystal, since a real one's defects can outnumber so few carriers. At 300 K so few carriers cross the gap that they aren't given.", "The values without an axis are for grains of all orientations side by side. It can conduct under 5% as well along c as it does at best, so the coefficient there is of little use, and a few carriers of the other sign can set it.", "The remaining notes are on the crystal's structure and ground state.", "The crystal lies 55 meV per atom above another structure of this formula, one from our own calculations in space group R-3c."]}, "run_times": {"this_property": ["r²SCAN single point, 2 runs (11 atoms): 6 s (49 k-points) and 10 s (128 k-points) on 4 vCPUs.", "r²SCAN single point with band energies, 3 runs (11 atoms, 49 k-points): from 8 s (bands at 10 k-points) to 13 s (bands at 49 k-points) on 4 vCPUs, summing to 30 s.", "r²SCAN+SOC single point with band energies, 3 runs (11 atoms, 49 k-points): from 10 s (bands at 21 k-points) to 19 s (bands at 51 k-points) on 16 vCPUs (AMD EPYC), summing to 42 s.", "r²SCAN+SOC single point with band energies (11 atoms, 49 k-points, bands at 177 k-points): 31 s on 16 vCPUs (AMD EPYC).", "BoltzTraP2, band interpolation and Boltzmann transport, 3 runs (11 atoms, 8 bands): from 9 s to 10 s (both of those: 249 irreducible k-points) on 4 vCPUs (AMD EPYC), summing to 28 s.", "Together these used 24 vCPU-minutes."]}}